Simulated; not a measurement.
{"formula": "EuSe", "space_group": "Fm-3m", "property": "the elastic constants, and the bulk, shear and Young's moduli", "method": {"name": "small strains, starting from the crystal as relaxed in LDA", "program": "our DFT code", "run_in": "LDA", "as_run": ["Our DFT code strained the relaxed crystal, in LDA."], "in_general": "The cell is strained slightly along each independent direction, its atoms are relaxed, and the elastic constants are read from the stresses, in the ground state's own method and magnetic order. The moduli are Hill's means for a dense polycrystal at 0 K. They say how a perfect crystal gives at first, and nothing of when it yields or breaks. Our DFT code, VASP or ABINIT gives the forces and stresses, and our own scripts fit the constants to them. Outside our DFT code they also relax the atoms, and they correct VASP's stress for its cutoff.", "caveats": ["The ground state's runs didn't search the filling of the open d or f shell, so a state of lower energy, perhaps with a gap, may have been missed."]}, "notes": ["Our DFT code strained the relaxed crystal, in LDA."], "values": {"bulk_modulus_in_GPa": 57, "shear_modulus_in_GPa": 40, "Young's_modulus_in_GPa": 97}, "structure": {"cell": {"a": 5.893}, "sites": [["Eu", "4a", 0, 0, 0], ["Se", "4b", 0.5, 0.5, 0.5]], "relaxed_in": "LDA", "starting_structure": "a measured one from the Crystallography Open Database"}, "notes_on_the_results": {"notes": ["Elastic constants in GPa (atoms relaxed under strains of about 2%): C₁₁ = 159, C₁₂ = 6.9, C₄₄ = 24.9.", "A polycrystal, by Hill's mean: bulk modulus 57.5 GPa, shear modulus 39.6 GPa, Young's modulus 96.7 GPa, Poisson's ratio 0.22."]}, "run_times": {"this_calculation": ["Our DFT code, LDA relaxation in a fixed cell for the elastic constants, 2 runs (2 atoms, 20×20×20 k-mesh, spin-polarised, 1 step): 16 to 44 s each on 16 vCPUs (Intel Xeon).", "Our DFT code, LDA relaxation in a fixed cell for the elastic constants (2 atoms, 20×20×20 k-mesh, spin-polarised, 1 step): 40 s on 4 vCPUs (Intel Xeon).", "Together these used 19 vCPU-minutes."]}}